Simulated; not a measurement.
{"formula": "La2Te5", "space_group": "Cmcm", "property": "orbital make-up of the electronic states", "method": {"name": "r²SCAN+rVV10, with Löwdin's projections of the states", "program": "our DFT code", "known_error": "In our tests on 61 crystals, our DFT code and VASP agreed within 0.05 eV on a centre and 1 point on a share nine times in ten, but another choice of orbitals often changes a share by 10 to 60% of itself, and typically moves a centre by 0.1 eV, or by 0.3 for an early metal's d and 0.7 for a metal's p."}, "notes": ["Our DFT code projects the states on free atoms' orbitals, made orthogonal by Löwdin's method, and our own script averages over energy, so counts and shares are approximate.", "A shell's centre is the mean energy of the middle 80% of its filled states, over all its element's atoms, and its marks are the means around their 10% and 90% points. Its count includes its share of the bonds, so a formally empty shell has one too.", "Energies are from the Fermi level, and states are counted down to −12 eV, or −17 for La 5d, Te 5s and Te 5p. A shell may have gaps between its marks, so its centre is a mean and needn't be a level. Weight in a distant band can pull a mark far out, and the centre too.", "Densities of states are of both spins, and are converged to about 5%, except beside narrow peaks and in dips. Those at the Fermi level are averaged over about 0.1 eV, so beside a steep edge they take in its tail.", "The rest of the states lies in shells that aren't named, such as most elements' outer s, or in no orbital, as between the atoms. Most metals' empty p shells aren't projected on, so their neighbours' counts and shares take in part of that weight.", "The d shell of La is wide enough to take in part of the neighbours' states, so its weight in the filled states and at the Fermi level can be too high.", "The f shell of La is empty in the free atom, so its count is mixed in from other states, and its weight in the filled states and at the Fermi level depends much on the projection.", "These states are calculated without spin–orbit coupling, which would split Te 5p."], "structure": {"cell": {"a": 4.455, "b": 45.091, "c": 4.476}, "sites": [["La", "4c", 0, 0.0979, 0.25], ["La", "4c", 0, 0.3081, 0.25], ["Te", "4c", 0, 0.1734, 0.25], ["Te", "4c", 0, 0.3809, 0.25], ["Te", "4c", 0, 0.5413, 0.25], ["Te", "4c", 0, 0.7501, 0.25], ["Te", "4c", 0, 0.9588, 0.25]], "relaxed_in": "r²SCAN+rVV10", "starting_structure": "a calculated one from the Materials Project"}, "values": {"filled_shells": {"La 5d": {"electrons_per_atom": 2.0, "centre_eV": null, "lower_mark_eV": null, "upper_mark_eV": -1.3}, "La 4f": {"electrons_per_atom": 0.2, "centre_eV": -1.72, "lower_mark_eV": -4.5, "upper_mark_eV": -0.6}, "Te 5s": {"electrons_per_atom": 1.8, "centre_eV": -11.06, "lower_mark_eV": -12.5, "upper_mark_eV": -8.3}, "Te 5p": {"electrons_per_atom": 4.2, "centre_eV": -2.68, "lower_mark_eV": -4.8, "upper_mark_eV": -1.0}}, "states_at_the_fermi_level_per_eV_per_atom": 0.18, "mean_states_per_eV_per_atom_in_ranges_from_the_fermi_level": {"−1.5 to 0 eV": 0.48, "−0.3 to 0 eV": 0.18, "0 to 0.3 eV": 0.19, "0 to 1.5 eV": 0.25}, "shares_at_the_fermi_level_percent": {"Te 5p": 81, "La 5d": 6, "Te 5s": 5, "La 4f": 5, "the rest": 3}, "states_at_the_fermi_level_per_eV_per_atom_of_its_element": {"La 5d": 0.038, "La 4f": 0.029, "Te 5s": 0.012, "Te 5p": 0.2}}, "ground_state": {"method": "r²SCAN+rVV10", "program": "our DFT code", "energy_above_hull_meV_per_atom": 0, "magnetic_order": "none"}, "notes_on_the_results": {"notes": ["Part of La 5d lies far down, among the s bands, which pull its lower mark down to −9.7 eV, and can pull its centre too, which comes out at −3.19 eV, so neither is given as a value.", "Within 1.5 eV of the Fermi level the density of states, per eV and atom and averaged over about 0.1 eV, is highest (0.97) at the lower end of that range. Within 1.5 eV of the Fermi level it is lowest (0.18) at the Fermi level."]}, "run_times": {"this_property": ["Our DFT code, r²SCAN+rVV10 single point with density of states (14 atoms, 8×8×8 k-mesh, 15×15×15 k-mesh for the density of states): 3.4 min on 16 vCPUs (AMD EPYC)."]}}